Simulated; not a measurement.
{"formula": "Ag3(CO3)2", "space_group": "P-1", "property": "band gap and magnetic moments under pressure", "method": {"name": "r²SCAN+rVV10, from cells of slightly less and more volume with the shape and atoms relaxed, at 0 K", "program": "dft", "known_error": "In our tests of r²SCAN on nine mostly stiff crystals without moments, the gap's dE/d ln V was on average 1.0 eV from the measured one and its dE/dP 7 meV per GPa, though a soft crystal's error per GPa can be many times that, and those tests say nothing of a magnet's slopes."}, "notes": ["The remaining notes are on the crystal's structure and ground state.", "r²SCAN+rVV10 can choose the wrong magnetic order, or give one to a crystal that really has none."], "caution": "Some of these results are doubtful; see the notes after them.", "structure": {"cell": {"a": 3.223, "b": 4.593, "c": 9.39, "alpha": 92.77, "beta": 92.88, "gamma": 91.78}, "sites": [["Ag", "1a", 0, 0, 0], ["Ag", "2i", 0.2348, 0.2025, 0.5798], ["C", "2i", 0.2039, 0.2629, 0.2465], ["O", "2i", 0.0063, 0.01, 0.2386], ["O", "2i", 0.293, 0.3714, 0.1301], ["O", "2i", 0.3039, 0.3918, 0.3683]], "relaxed_in": "r²SCAN+rVV10", "starting_structure": "a calculated one from the Alexandria database"}, "values": {"gap_slope_with_pressure_meV_per_GPa": 11.1, "gap_slope_with_log_volume_eV": -0.36, "least_direct_gap_slope_with_log_volume_eV": -0.51, "log_moment_slope_with_log_volume": -0.05, "hydrostatic_bulk_modulus_GPa": 32.4}, "ground_state": {"method": "r²SCAN+rVV10", "program": "dft", "energy_above_hull_meV_per_atom": 25, "band_gap_eV": 0.24, "magnetic_order": "antiferromagnetic"}, "notes_on_the_results": {"notes": ["With 1% less and more volume (steps of 0.01 in ln V), and the shape and atoms relaxed, in the same magnetic order, the pressure changes by +0.34 and −0.31 GPa, which is a bulk modulus of 32.4 GPa. Each 1% of volume changes a by 0.41%, b by 0.49% and c by 0.12%, and the angles too.", "The r²SCAN+rVV10 gap changes by +3 meV when squeezed and by −4 meV when stretched, so dE/d ln V is −0.36 eV and dE/dP is 11.1 meV per GPa.", "The least direct gap changes by +5 meV when squeezed and by −5 meV when stretched, so its dE/d ln V is −0.51 eV and its dE/dP is 15.8 meV per GPa.", "The integral of the spin density's size, which is 0.09 μB per atom, changes by +0.03% when squeezed and by −0.07% when stretched, so d ln m/d ln V is −0.05.", "A slope of under 1 eV in the volume is within the method's error, so even its sign is unsure.", "The remaining notes are on the crystal's structure and ground state.", "The crystal's relaxation began in space group C2/m with 11 atoms in the primitive cell, and didn't keep that symmetry.", "Against the structure on which the magnetic orders were first compared, the lowest one's relaxation strains the crystal by up to 24.7% and shifts atoms by up to 0.90 Å.", "In r²SCAN+rVV10, a gap as narrow as this crystal's is often half the real one, or less."]}, "run_times": {"this_property": ["r²SCAN+rVV10 relaxation in a fixed cell, 11 runs (22 atoms, 144 k-points, spin-polarised): from 37 s (2 steps) to 1.7 min (6 steps) on 16 vCPUs (AMD EPYC), summing to 12 min.", "r²SCAN+rVV10 single point with band energies, 3 runs (22 atoms, 144 k-points, bands at 260 k-points, spin-polarised): 39 to 57 s each on 16 vCPUs (AMD EPYC), summing to 2.3 min.", "Together these used 3.7 vCPU-hours."]}}